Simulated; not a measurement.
{"stack_from_the_bottom_up": "Cu(111) | 11 atomic planes of N-terminated TiN(111) | Cu(111)", "subject": "The electrical resistance and the adhesion of a thin crystalline layer between two conductors, as at the floor of a via in a chip's wiring.", "series": ["Conductors on both sides of 11 atomic planes of N-terminated TiN(111) (what changes is the conductor, and with it the match of the lattices)", "Films of N-terminated TiN(111) between two crystals of Cu(111) (what changes is the film's thickness)"], "method": {"structure": "Plane-wave PAW r²SCAN in our DFT code, at 0 K, with a smooth cutoff centred on 510 eV and no spin–orbit coupling. The slab has 229 atoms and 71 Å², with vacuum beyond it and a dipole correction. Its crystals share one plane lattice, at which each bulk was relaxed along the normal. Each lead's outer planes keep that bulk's spacing, and the upper ones move as one block. The rest was relaxed with 12 k-points in the plane and 0.2 eV of Gaussian smearing, without spin.", "search": "The learned potentials PET-MAD-XS and PET-MAD proposed forms, in 405 relaxations and short anneals. Those varied each crystal's translation and twin, and the number of each lead's atoms at its face (by whole formula units), which come from or go to its bulk. 2 of 2 independent searches ended within 0.01 J/m² of PET-MAD's lowest. r²SCAN relaxed 6 forms, and the lowest that kept both leads' crystals whole is given. The faces, their terminations and orientation, and the repeat were chosen, and not searched. The interfaces were kept sharp, so mixing and reaction weren't tried.", "resistance": "Landauer transmission at zero bias between two semi-infinite perfect crystals, from plane-wave PAW DFT in our DFT code, in r²SCAN, PBEsol and LAK (the meta-GGA of Lebeda, Aschebrock and Kümmel), all on one structure. The junction's potential comes from a slab of 359 atoms, with about 15 Å or more of each crystal, k-points that span 38 Å or more, a Gaussian smearing of 0.1 eV and no search for lower electronic states. Each crystal's potential comes from a bulk run of its own. The plane waves fade out smoothly around 510 eV in r²SCAN, 480 eV in PBEsol and 570 eV in LAK. The conductance per area, G, is averaged over the electrons' energies at 300 K, with the atoms at rest, and is summed over 74 inequivalent k-points in r²SCAN, on a fixed mesh of 12×12. With G₁ and G₂ the perfect crystals' ballistic conductances, the specific resistance is 1/G − (1/G₁ + 1/G₂)/2, a formula that takes the arriving electrons' directions to be randomised. 1 fΩ m² is 10⁻¹⁵ Ω m².", "adhesion": "The work of adhesion parts two materials. A bare lead is left with a perfect, pure face, for which any atoms come from or go to its bulk, and a film stays on its other side. The stack has the same layers from both ends, so only its upper side was parted. Each half keeps the stack's plane lattice, and was shaken and relaxed by r²SCAN, with no search for reconstructions. The energies are single points with 28 k-points and 0.15 eV of smearing, extrapolated to none, each with a search for lower electronic states, which tries other magnetic orders in r²SCAN only. PBEsol and RPBE use r²SCAN's structures, scaled evenly to their own mean volume of the two leads."}, "checks_and_errors": {"resistance": "This method missed its lab check. On sharp joins of 27 pairs of elemental metals, the main method differed from the resistances measured in cold, mostly sputtered multilayers by a factor of 1.8 on average, with 16 too high, and several off by over threefold. A magnet counted by a quarter of the sum of its two spins' resistances. Without the 4 pairs that mix most in those samples the mean factor was 1.6. Where two pairs' measurements differ by over 75%, it ordered them rightly 83% of the time. Through a layer of h-BN it was many orders of magnitude under the one measurement, whose transferred sheet may not have been in clean contact. We found no usable measurement for a conducting liner, a residue or a compound's join. As a second code, SIESTA with TBtrans repeated 88 of our smaller junctions in PBEsol, on the same structures and by the same formula. Of those, 53 had a liner or residue, and 81 were drawn at random. It gave no result on 2 more. It hadn't finished 2 more. Our DFT code's whole resistance differed from SIESTA's by a median 1.9%, and by at most 17%.", "adhesion": "Works of adhesion missed our lab check, on 12 similar pairs, nearly all with Cu. Clean cells at 0 K differed from the measurements, most of which were made hot, by 99% of their size on average (10 too high).", "our_tests_of_these_stacks": "In 12 stacks, longer leads with refined k-points moved the resistance by under 4%, but by 9% through graphene. In eight, denser k-points moved the work by under 1%. Relaxing 4 Å more of each lead moved the work by up to 3%, and the resistance by up to 4% in six joins and by 5, 9 and 21% through three crystalline films. In 11 such stacks drawn at random, a search of twice the effort from another seed found a form over 0.01 J/m² lower once, by 0.08 J/m². The match matters more: Mo(001) | TiN(001) | Mo(001) had about three times the resistance and twice the adhesion with Mo[100] along TiN[110], atom for atom, as with their cube axes aligned, at 8:9 cells.", "limits": "The film has no vacancies or grain boundaries, and its atoms are at rest, so it lacks a real film's own resistivity, and its resistance needn't rise with its thickness. A real liner is often amorphous, off its formula or oxidised. A small repeat has no widely spaced misfit dislocations, and fixes the crystals' orientation and strain."}, "layers_in_r²SCAN": {"lower Cu": {"crystal": "fcc", "surface_cells": 13, "principal_strains_in_the_plane_percent": [-0.5, -0.5], "strain_along_the_normal_percent": 0.4}, "TiN": {"crystal": "rock salt", "surface_cells": 9, "principal_strains_in_the_plane_percent": [1.0, 1.0], "height_from_its_lowest_atom_to_its_highest_A": 11.94, "mean_and_largest_distance_of_an_atom_from_its_crystal's_site_A": [0.05, 0.22], "least_angle_between_its_closest_rows_of_metal_atoms_and_those_of_the_crystal_below_deg": 14}, "upper Cu": {"crystal": "fcc", "surface_cells": 13, "principal_strains_in_the_plane_percent": [-0.5, -0.5], "strain_along_the_normal_percent": 0.4, "least_angle_between_its_closest_rows_of_metal_atoms_and_those_of_the_crystal_below_deg": 14, "orientation": "the lower lead's"}, "atoms_added_to_the_lower_and_the_upper_lead's_perfect_face": [0, 0]}, "resistance": {"by_method": {"r²SCAN": {"specific_resistance_fOhm_m2": 2.75, "conductance_per_fOhm_m2": 0.2744, "perfect_crystal's_ballistic_conductance_per_fOhm_m2": 1.12, "percent_of_channels_reflected": 75.4, "change_in_the_resistance_on_every_other_k_point_percent": 1.4}, "PBEsol": {"specific_resistance_fOhm_m2": 2.39, "conductance_per_fOhm_m2": 0.3039, "perfect_crystal's_ballistic_conductance_per_fOhm_m2": 1.11, "percent_of_channels_reflected": 72.7, "change_in_the_resistance_on_every_other_k_point_percent": 0.4}, "LAK": {"specific_resistance_fOhm_m2": 2.96, "conductance_per_fOhm_m2": 0.2591, "perfect_crystal's_ballistic_conductance_per_fOhm_m2": 1.11, "percent_of_channels_reflected": 76.7, "change_in_the_resistance_on_every_other_k_point_percent": 2.3}}, "range_across_methods_as_percent_of_their_mean": 21.0, "what_it_adds_to_a_via_of_10_by_10_nm_in_r²SCAN_ohm": 27.5}, "adhesion": {"TiN | upper Cu": {"work_of_adhesion_J_m2": {"r²SCAN": 1.85, "PBEsol": 2.18, "RPBE": 0.94}, "work_functions_of_the_parted_faces_in_r²SCAN_eV": {"lower half": 6.67, "upper half": 4.87}}}, "other_low_forms": [{"r²SCAN_energy_over_the_given_form_J_m2": 0.032, "atoms_added_to_the_lower_and_the_upper_lead's_perfect_face": [-1, 0], "r²SCAN_specific_resistance_fOhm_m2": 3.12}], "bonds_and_charges_in_r²SCAN": {"lower Cu | TiN": {"spacing_of_the_two_first_layers_A": 1.76, "their_ranges_of_heights_A": [0.2, 0.11], "pairs_of_the_two_materials": {"Cu-N": {"shortest_A": 1.91, "within_2.44_A": {"per_nm2": 22.5, "mean_A": 2.11}}, "Cu-Ti": {"shortest_A": 2.79, "within_3.32_A": {"per_nm2": 26.7, "mean_A": 3.04}}}, "atoms_at_the_interface": {"lower Cu": {"Cu": {"atoms": 13, "mean_bader_charge_e": 0.24}}, "TiN": {"N": {"atoms": 9, "mean_bader_charge_e": -1.51}}}}, "TiN | upper Cu": {"spacing_of_the_two_first_layers_A": 1.76, "their_ranges_of_heights_A": [0.13, 0.18], "pairs_of_the_two_materials": {"N-Cu": {"shortest_A": 1.91, "within_2.44_A": {"per_nm2": 21.1, "mean_A": 2.08}}, "Ti-Cu": {"shortest_A": 2.78, "within_3.32_A": {"per_nm2": 26.7, "mean_A": 3.04}}}, "atoms_at_the_interface": {"TiN": {"N": {"atoms": 9, "mean_bader_charge_e": -1.51}}, "upper Cu": {"Cu": {"atoms": 13, "mean_bader_charge_e": 0.24}}}}, "the leads' deeper relaxed planes": {"lower Cu": {"Cu": {"atoms": 26, "mean_bader_charge_e": 0.01}}, "upper Cu": {"Cu": {"atoms": 26, "mean_bader_charge_e": 0.01}}}, "net_bader_charge_e_per_nm2": {"lower Cu": 4.5, "TiN": -8.9, "upper Cu": 4.5}}, "structure": {"about": "The relaxed slab. Its first 26 atoms and its next 26 are perfect crystal, which the lower and the upper lead continue.", "cell_A": [[9.0703, 0.0, 0.0], [-4.5351, 7.8551, 0.0], [0.0, 0.0, 45.0]], "atoms_A": [["Cu", 2.084, 3.294, 8.572], ["Cu", 1.387, 5.711, 8.572], ["Cu", 5.224, 0.273, 8.572], ["Cu", 4.526, 2.69, 8.572], ["Cu", 3.829, 5.107, 8.572], ["Cu", 3.131, 7.524, 8.572], ["Cu", 6.968, 2.086, 8.572], ["Cu", 6.271, 4.503, 8.572], ["Cu", -3.497, 6.92, 8.572], ["Cu", 0.34, 1.481, 8.572], ["Cu", -0.358, 3.898, 8.572], ["Cu", -1.055, 6.315, 8.572], ["Cu", 2.782, 0.877, 8.572], ["Cu", 1.038, 4.301, 6.5], ["Cu", 0.34, 6.718, 6.5], ["Cu", 4.178, 1.28, 6.5], ["Cu", 3.48, 3.697, 6.5], ["Cu", 2.782, 6.114, 6.5], ["Cu", 6.62, 0.676, 6.5], ["Cu", 5.922, 3.093, 6.5], ["Cu", 5.224, 5.51, 6.5], ["Cu", -0.009, 0.071, 6.5], ["Cu", -0.706, 2.488, 6.5], ["Cu", -1.404, 4.905, 6.5], ["Cu", -2.102, 7.322, 6.5], ["Cu", 1.736, 1.884, 6.5], ["Cu", 2.032, 0.967, 36.3], ["Cu", 1.334, 3.384, 36.3], ["Cu", 0.636, 5.801, 36.3], ["Cu", 4.474, 0.363, 36.3], ["Cu", 3.776, 2.78, 36.3], ["Cu", 3.078, 5.197, 36.3], ["Cu", 2.38, 7.614, 36.3], ["Cu", 6.218, 2.176, 36.3], ["Cu", 5.52, 4.593, 36.3], ["Cu", 4.822, 7.009, 36.3], ["Cu", -0.41, 1.571, 36.3], ["Cu", -1.108, 3.988, 36.3], ["Cu", -1.806, 6.405, 36.3], ["Cu", -1.457, 7.815, 38.372], ["Cu", 2.38, 2.377, 38.372], ["Cu", 1.683, 4.794, 38.372], ["Cu", 0.985, 7.211, 38.372], ["Cu", 4.822, 1.773, 38.372], ["Cu", 4.125, 4.19, 38.372], ["Cu", 3.427, 6.607, 38.372], ["Cu", 7.264, 1.169, 38.372], ["Cu", 6.567, 3.585, 38.372], ["Cu", -3.201, 6.002, 38.372], ["Cu", 0.636, 0.564, 38.372], ["Cu", -0.062, 2.981, 38.372], ["Cu", -0.759, 5.398, 38.372], ["N", 3.416, 0.212, 16.513], ["N", 0.383, 0.228, 16.473], ["N", 6.449, 0.207, 16.477], ["N", 4.925, 2.828, 16.582], ["N", 1.887, 2.835, 16.577], ["N", -1.139, 2.829, 16.477], ["N", -2.642, 5.469, 16.506], ["N", 3.411, 5.464, 16.574], ["N", 0.375, 5.449, 16.493], ["Ti", 0.392, 7.213, 17.48], ["Ti", -2.652, 7.203, 17.495], ["Ti", 3.405, 7.204, 17.526], ["Ti", 6.438, 1.967, 17.514], ["Ti", 3.407, 1.968, 17.472], ["Ti", 0.386, 1.955, 17.519], ["Ti", -1.126, 4.571, 17.478], ["Ti", 4.916, 4.579, 17.47], ["Ti", 1.901, 4.58, 17.471], ["N", 4.922, 1.078, 18.81], ["N", 1.896, 1.085, 18.811], ["N", 7.942, 1.09, 18.807], ["N", 6.436, 3.713, 18.81], ["N", 3.406, 3.71, 18.824], ["N", 0.374, 3.715, 18.809], ["N", -1.126, 6.326, 18.803], ["N", 4.926, 6.333, 18.811], ["N", 1.889, 6.329, 18.811], ["Ti", 6.437, 0.222, 20.024], ["Ti", 3.401, 0.22, 20.013], ["Ti", 0.381, 0.222, 20.028], ["Ti", -1.128, 2.83, 20.022], ["Ti", 4.92, 2.83, 20.015], ["Ti", 1.888, 2.834, 20.017], ["Ti", 0.383, 5.458, 20.008], ["Ti", -2.639, 5.452, 20.011], ["Ti", 3.415, 5.457, 20.015], ["N", 6.427, 1.965, 21.226], ["N", 3.408, 1.965, 21.222], ["N", 0.386, 1.966, 21.226], ["N", -1.127, 4.583, 21.22], ["N", 4.919, 4.58, 21.222], ["N", 1.896, 4.582, 21.219], ["N", 0.382, 7.198, 21.219], ["N", -2.637, 7.197, 21.221], ["N", 3.405, 7.196, 21.225], ["Ti", 7.944, 1.093, 22.43], ["Ti", 4.919, 1.086, 22.437], ["Ti", 1.898, 1.089, 22.431], ["Ti", 0.382, 3.709, 22.437], ["Ti", 6.429, 3.711, 22.436], ["Ti", 3.408, 3.708, 22.437], ["Ti", 1.893, 6.326, 22.441], ["Ti", -1.13, 6.328, 22.441], ["Ti", 4.919, 6.332, 22.434], ["N", -1.131, 2.835, 23.652], ["N", 4.92, 2.836, 23.651], ["N", 1.895, 2.834, 23.65], ["N", 0.381, 5.455, 23.646], ["N", -2.641, 5.454, 23.651], ["N", 3.411, 5.455, 23.646], ["N", 6.431, 0.223, 23.651], ["N", 3.405, 0.221, 23.653], ["N", 0.385, 0.22, 23.655], ["Ti", 0.385, 1.963, 24.86], ["Ti", 6.426, 1.963, 24.86], ["Ti", 3.405, 1.966, 24.861], ["Ti", 1.897, 4.587, 24.843], ["Ti", -1.12, 4.582, 24.854], ["Ti", 4.918, 4.587, 24.855], ["Ti", 3.4, 7.194, 24.852], ["Ti", 0.383, 7.197, 24.851], ["Ti", -2.633, 7.197, 24.864], ["N", 0.391, 3.706, 26.059], ["N", 6.429, 3.713, 26.05], ["N", 3.403, 3.707, 26.06], ["N", 1.898, 6.329, 26.065], ["N", -1.133, 6.335, 26.067], ["N", 4.919, 6.339, 26.065], ["N", 7.949, 1.087, 26.058], ["N", 4.911, 1.082, 26.063], ["N", 1.897, 1.087, 26.069], ["Ti", 1.887, 2.851, 27.368], ["Ti", -1.133, 2.841, 27.402], ["Ti", 4.916, 2.836, 27.4], ["Ti", 3.401, 5.445, 27.348], ["Ti", 0.387, 5.458, 27.338], ["Ti", -2.639, 5.445, 27.399], ["Ti", 0.375, 0.214, 27.393], ["Ti", 6.435, 0.213, 27.373], ["Ti", 3.418, 0.217, 27.403], ["N", 1.905, 4.588, 28.411], ["N", -1.117, 4.585, 28.307], ["N", 4.91, 4.589, 28.307], ["N", 3.405, 7.202, 28.386], ["N", 0.388, 7.175, 28.385], ["N", -2.653, 7.205, 28.404], ["N", 0.394, 1.976, 28.346], ["N", 6.427, 1.958, 28.281], ["N", 3.402, 1.959, 28.358], ["Cu", -1.139, 4.069, 30.161], ["Cu", -1.89, 6.42, 30.109], ["Cu", 2.065, 0.963, 29.988], ["Cu", 1.351, 3.439, 30.08], ["Cu", 0.631, 5.834, 30.085], ["Cu", 4.533, 0.296, 30.11], ["Cu", 3.796, 2.685, 30.144], ["Cu", 3.042, 5.166, 30.106], ["Cu", 2.454, 7.619, 30.132], ["Cu", 6.272, 2.159, 30.171], ["Cu", 5.437, 4.564, 30.158], ["Cu", 4.785, 7.026, 30.04], ["Cu", -0.335, 1.663, 30.135], ["Cu", -0.061, 3.012, 32.173], ["Cu", -0.763, 5.44, 32.166], ["Cu", -1.451, 7.833, 32.145], ["Cu", 2.359, 2.368, 32.142], ["Cu", 1.669, 4.805, 32.163], ["Cu", 1.018, 7.22, 32.17], ["Cu", 4.841, 1.759, 32.177], ["Cu", 4.102, 4.163, 32.177], ["Cu", 3.45, 6.586, 32.159], ["Cu", 7.303, 1.171, 32.178], ["Cu", 6.563, 3.593, 32.182], ["Cu", -3.212, 5.999, 32.163], ["Cu", 0.656, 0.558, 32.135], ["Cu", 0.983, 1.976, 34.232], ["Cu", 0.285, 4.402, 34.241], ["Cu", -0.404, 6.823, 34.236], ["Cu", 3.427, 1.377, 34.234], ["Cu", 2.721, 3.785, 34.236], ["Cu", 2.039, 6.207, 34.237], ["Cu", 5.881, 0.771, 34.246], ["Cu", 5.173, 3.183, 34.247], ["Cu", 4.477, 5.594, 34.242], ["Cu", 8.324, 0.158, 34.235], ["Cu", -1.453, 2.584, 34.246], ["Cu", -2.151, 5.003, 34.242], ["Cu", -2.847, 7.416, 34.23], ["Cu", 2.07, 3.214, 14.707], ["Cu", 2.871, 0.85, 14.734], ["Cu", -1.056, 6.317, 14.905], ["Cu", -0.4, 3.842, 14.801], ["Cu", 0.345, 1.427, 14.759], ["Cu", -3.543, 6.965, 14.802], ["Cu", 6.224, 4.605, 14.741], ["Cu", 6.986, 2.132, 14.757], ["Cu", 3.072, 7.533, 14.771], ["Cu", 3.739, 5.135, 14.71], ["Cu", 4.566, 2.738, 14.706], ["Cu", 5.282, 0.286, 14.782], ["Cu", 1.306, 5.636, 14.744], ["Cu", 1.023, 4.279, 12.701], ["Cu", 1.738, 1.845, 12.696], ["Cu", -2.113, 7.296, 12.736], ["Cu", -1.397, 4.913, 12.735], ["Cu", -0.692, 2.479, 12.708], ["Cu", -0.036, 0.052, 12.71], ["Cu", 5.192, 5.52, 12.702], ["Cu", 5.934, 3.121, 12.698], ["Cu", 6.61, 0.699, 12.705], ["Cu", 2.732, 6.121, 12.699], ["Cu", 3.465, 3.696, 12.69], ["Cu", 4.188, 1.289, 12.697], ["Cu", 0.312, 6.729, 12.731], ["Cu", -0.014, 5.308, 10.641], ["Cu", 0.69, 2.882, 10.628], ["Cu", 1.38, 0.458, 10.638], ["Cu", -2.456, 5.905, 10.642], ["Cu", -1.748, 3.496, 10.637], ["Cu", 8.011, 1.075, 10.635], ["Cu", 4.162, 6.511, 10.629], ["Cu", 4.869, 4.099, 10.627], ["Cu", 5.569, 1.689, 10.628], ["Cu", 1.72, 7.126, 10.636], ["Cu", 2.423, 4.702, 10.627], ["Cu", 3.126, 2.282, 10.626], ["Cu", -0.717, 7.722, 10.64]]}, "run_times": ["r²SCAN relaxation of a bulk crystal, in our DFT code, 2 runs (1 to 2 atoms): 4 to 5 s each on 8 vCPUs (AMD EPYC).", "r²SCAN relaxation of the bulk crystals on their common plane lattice, in our DFT code (1 atoms): 33 s on 8 vCPUs (AMD EPYC).", "search for the stack's forms with the learned potentials PET-MAD-XS and PET-MAD, 2 runs (229 atoms): 999 to 1,454 s each on 16 vCPUs (AMD EPYC, Intel Xeon).", "r²SCAN relaxation of the stack, in our DFT code, 6 runs (227 to 229 atoms): 39 to 48 s each on one H200.", "r²SCAN single point of a strained bulk crystal, in our DFT code (1 atoms): 19 s on 8 vCPUs (AMD EPYC).", "r²SCAN single point, in our DFT code, 4 runs (65 to 229 atoms): 37 to 194 s each on one H200.", "r²SCAN relaxation of one of the parted halves, in our DFT code, 2 runs (65 to 164 atoms): 9 to 27 s each on one H200.", "PBEsol relaxation of a bulk crystal, in our DFT code (1 atoms): 6 s on 8 vCPUs (AMD EPYC).", "PBEsol single point, in our DFT code, 3 runs (65 to 229 atoms): 22 to 83 s each on one H200.", "RPBE relaxation of a bulk crystal, in our DFT code (1 atoms): 6 s on 8 vCPUs (AMD EPYC).", "RPBE single point, in our DFT code, 3 runs (65 to 229 atoms): 22 to 98 s each on one H200.", "r²SCAN transmission in our DFT code, 2 runs (358 to 359 atoms): 175 to 189 s each on one H200.", "PBEsol transmission in our DFT code (359 atoms): 154 s on one H200.", "LAK transmission in our DFT code (359 atoms): 199 s on one H200."]}